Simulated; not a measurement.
{"formula": "C14H14BrNO3", "space_group": "P-1", "property": "band gap", "method": {"name": "HSE06, without phonons or spin–orbit coupling, but for the values that name the coupling", "program": "dft", "known_error": ""}, "notes": ["HSE06's band edges were sought on its k-mesh, at points where the ground state's bands lie at or near their edges, and where its own levels pointed to a narrower gap. So a place that symmetry doesn't fix is usually taken from those bands, and is only rough.", "Coordinates of k are in the reciprocal axes of the conventional cell."], "values": {"band_gap_eV": 3.38, "gap_type": "indirect", "valence_top_at": "zone-boundary point k = (0, 0, 0.5)", "conduction_bottom_at": "near k = (0.22, 0.26, −0.26)", "least_direct_gap_eV": 3.43, "least_direct_gap_at": "near k = (0, −0.16, 0.28)", "band_gap_with_spin_orbit_eV": 3.38}, "structure": {"cell": {"a": 6.343, "b": 9.164, "c": 11.586, "alpha": 104.51, "beta": 100.18, "gamma": 94.72}, "sites": [["C", "2i", -0.0154, 0.0048, 0.277], ["C", "2i", 0.0767, 0.2334, 0.4582], ["C", "2i", 0.0858, 0.8494, 0.6564], ["C", "2i", 0.1485, 0.7369, 0.7314], ["C", "2i", 0.2172, 0.5562, 0.912], ["C", "2i", 0.2379, 0.7145, 0.9418], ["C", "2i", 0.2522, 0.4861, 0.0054], ["C", "2i", 0.2611, 0.2476, 0.053], ["C", "2i", 0.2952, 0.7992, 0.065], ["C", "2i", 0.3078, 0.5669, 0.1287], ["C", "2i", 0.3283, 0.7263, 0.1557], ["C", "2i", 0.3205, 0.3286, 0.1789], ["C", "2i", 0.3439, 0.483, 0.2178], ["C", "2i", 0.4071, 0.5635, 0.3497], ["H", "2i", 0.0258, 0.3379, 0.5068], ["H", "2i", 0.0389, 0.9396, 0.341], ["H", "2i", 0.1094, 0.1586, 0.5173], ["H", "2i", 0.1408, 0.0673, 0.7963], ["H", "2i", 0.1218, 0.0333, 0.2374], ["H", "2i", 0.1752, 0.488, 0.8188], ["H", "2i", 0.228, 0.264, 0.4314], ["H", "2i", 0.2033, 0.9102, 0.8902], ["H", "2i", 0.3123, 0.922, 0.0866], ["H", "2i", 0.2714, 0.6148, 0.3824], ["H", "2i", 0.3526, 0.26, 0.2421], ["H", "2i", 0.3729, 0.7935, 0.2497], ["H", "2i", 0.4585, 0.485, 0.4023], ["H", "2i", 0.4606, 0.3447, 0.6331], ["O", "2i", 0.1453, 0.6029, 0.6797], ["O", "2i", 0.2293, 0.3314, 0.9698], ["O", "2i", 0.2368, 0.1094, 0.012], ["N", "2i", 0.2006, 0.7963, 0.8549], ["Br", "2i", 0.3644, 0.9073, 0.6049]], "relaxed_in": "r²SCAN+rVV10", "starting_structure": "a measured one from the Crystallography Open Database"}, "ground_state": {"method": "r²SCAN+rVV10", "program": "dft", "energy_above_hull_meV_per_atom": 200, "band_gap_eV": 2.71, "magnetic_order": "none"}, "notes_on_the_results": {"notes": ["Spin–orbit coupling doesn't change the gap in r²SCAN on this structure, and so is taken not to change HSE06's.", "The remaining notes are on the crystal's structure and ground state.", "Its volume ends 7% smaller than in the measured structure from which it began. The calculation leaves out thermal and zero-point expansion."]}, "run_times": {"this_property": ["HSE06 single point with band energies (66 atoms, 20 k-points, bands at 11 k-points): 62 s on 32 vCPUs (Intel Xeon).", "r²SCAN single point, 2 runs (66 atoms): 12 s (16 k-points) and 33 s (72 k-points) on 16 vCPUs (Intel Xeon).", "r²SCAN single point with band energies, 3 runs (66 atoms, 16 k-points): from 11 s (bands at 30 k-points) to 29 s (bands at 82 k-points) on 16 vCPUs (AMD EPYC), summing to 63 s.", "r²SCAN+SOC single point with band energies (66 atoms, 16 k-points, with a search for the band edges over many further k-points): 25 s on 16 vCPUs (Intel Xeon).", "Together these used 69 vCPU-minutes.", "Of these, the runs added for a study of the band edges with spin–orbit coupling (methods run: r²SCAN, r²SCAN+SOC) used 35 vCPU-minutes.", "A calculation may also rest on runs that weren't added for it."]}}